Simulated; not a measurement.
{"formula": "LaTiOSe2", "space_group": "C2/m", "property": "refractive index and optical absorption", "method": {"name": "r²SCAN by independent particles, moved to HSE06's gap, without excitons, local fields, phonons or spin–orbit coupling", "program": "dft", "known_error": "We have no test on magnets, and in our tests on 54 other crystals with direct gaps over 1.2 eV, it missed the refractive index measured below the gap by 3% on average."}, "notes": ["HSE06 can hold up moments and open a false gap in a compound that is really a metal, as many with one d electron or a mixed valence are.", "The onsets share the error of HSE06's gap. In our tests on seven magnetic oxides of Ti or V, HSE06's gap was 0.9 to 2.2 eV wider than the measured one.", "The remaining notes are on the crystal's structure and ground state.", "r²SCAN can choose the wrong magnetic order, or give one to a crystal that really has none."], "caution": "Some of these results are doubtful; see the notes after them.", "values": {"refractive_index_at_long_wavelengths": 2.87, "electronic_permittivity": 8.24, "refractive_index_at_589_nm": 3.02, "refractive_index_at_589_nm_by_polarisation": {"at 20° from c": 2.67, "at 26° from a": 3.06, "at 27° from b": 3.32}, "birefringence_at_long_wavelengths": 0.318, "birefringence_at_589_nm": 0.649, "abbe_number": null, "onset_of_direct_absorption_at_1_per_μm_eV": 1.65, "onset_above_band_gap_eV": 0.48, "onset_of_direct_absorption_at_10_per_μm_eV": 1.86, "direct_absorption_at_589_nm_per_μm": 12, "efficiency_of_an_ideal_solar_cell_0.5_μm_thick_by_direct_absorption_percent": 19.0}, "structure": {"cell": {"a": 11.734, "b": 3.942, "c": 8.575, "beta": 90.54}, "sites": [["La", "4i", 0.2293, 0, 0.3005], ["Ti", "2a", 0, 0, 0], ["Ti", "2d", 0, 0.5, 0.5], ["O", "4i", 0.3392, 0, 0.5579], ["Se", "4i", 0.0516, 0, 0.7018], ["Se", "4i", 0.3584, 0, 0.9583]], "relaxed_in": "r²SCAN", "starting_structure": "a calculated one, made by putting other elements into a structure from the Materials Project or the Crystallography Open Database and relaxing it with the learned potential PET-OMat"}, "ground_state": {"method": "r²SCAN", "program": "dft", "energy_above_hull_meV_per_atom": 18, "magnetic_order": "antiferromagnetic"}, "notes_on_the_results": {"notes": ["Every transition is moved up by 0.97 eV, which makes the least direct gap 1.65 eV, as in HSE06. The band gap in HSE06 is 1.17 eV, and without phonons nothing is absorbed between the two.", "The transition across r²SCAN's least direct gap is forbidden or nearly so: its Kane energy 2|p|²/m is under 0.01 eV. No transition at that point up to 3.0 eV higher has a mean Kane energy of 1 eV.", "The polarisations' onsets lie close together: their spread, from where one reaches 1 per μm to where all do, is 0.06 eV.", "Up to 9 eV, the mean ε₂, smoothed by 0.1 eV, has peaks of 3.1 at 2.0 eV and 8.8 at 5.9 eV.", "Light of 589 nm lies above the direct gap, so the index there is the real part of a complex one, which we haven't tested and which can change fast with the wavelength. The mean index doesn't rise from 656 nm to 486, where it is 3.24 and 2.97, so it has no Abbe number.", "Sunlight (AM1.5G) offers 41.6 mA/cm² above the band gap of 1.17 eV, of which a film 500 nm thick on a mirror, with no reflection at its front, absorbs 24.0 by direct transitions. With only the radiative loss of a perfect absorber with that gap, a film's efficiency would be 19.0%. With so indirect a gap a real film also absorbs with a phonon's help, as silicon does, and could be far more efficient. That is as uncertain as the absorption near the edge.", "The shift exceeds the gap that it corrects, so the strength of the absorption near the edge is uncertain. Where that absorption is strong, the index is uncertain too, even at long wavelengths. In a magnet one shift for all transitions is crude, and those within an ion's own shell, which colour many such crystals, are missing. r²SCAN misplaces the f levels of La, so the transitions from or to them are unreliable.", "The remaining notes are on the crystal's structure and ground state.", "Without a U, the gap in r²SCAN of a compound with moments on an open d shell can be several times too narrow."]}, "run_times": {"this_property": ["HSE06 single point with band energies (20 atoms, 24 k-points, bands at 5 k-points, spin-polarised): 2.7 min on 16 vCPUs (AMD EPYC).", "r²SCAN single point with independent-particle optics (20 atoms, 120 k-points, 60-point k-mesh for the optics, 267 bands, k·p interpolation between the k-points, spin-polarised): 3.6 min on 16 vCPUs (AMD EPYC).", "r²SCAN single point with independent-particle optics (20 atoms, 120 k-points, 1 k-point for the optics, 96 empty bands, spin-polarised): 2.4 min on 16 vCPUs (AMD EPYC).", "Together these used 2.3 vCPU-hours."]}}